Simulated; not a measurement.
{"fragment": "H", "formula": "H", "covered_by": "SiCl*, 9 in the cell, or 8.6 a nm²", "face": "δ-Ni₂Si(100)", "about": "Part of a network of reactions for the thermal atomic layer deposition of Ni2Si on itself. The slab was cut from the crystal at rev-vdW-DF2's lattice (a = 5.016, b = 3.715, c = 7.040 Å), and is 6.9 Å thick, with its lowest 44% of atoms held and Ni outermost. In rev-vdW-DF2 it had the lowest surface energy, by only 1 to 3%, of 57 endings of 9 low-index faces that aren't polar, each in its smallest cell, at chemical potentials midway between those of the film's equilibria with its two neighbouring solids. In rev-vdW-DF2's tests of this slab with Cl, CO and an adatom, a finer k-mesh than the energies' moved an energy of adsorption by up to 0.007 eV (0.5%), a wider cell (where the site was the same) by 0.009 eV (0.7%), and more held layers by 0.07 eV (5.0%), where the percentages are of those energies' mean size. The film is taken to be this form of the crystal, though it may grow in another, or be amorphous.", "method": "Plane-wave PAW DFT in our DFT code. rev-vdW-DF2 made the structures and vibrations, from starts that learned potentials proposed, and r²SCAN+rVV10, optB88-vdW and RPBE are single points on those structures. optB88-vdW is close kin to rev-vdW-DF2, so their agreement shows little. RPBE has no dispersion, so it binds large fragments too weakly, to the slab and to each other. A star marks what is adsorbed. Energies are electronic, with no zero-point energy unless they say so. PET-MAD ran with D3 dispersion. The slab is Ni48Si24, with its lowest 32 atoms held, in a cell of 1.05 nm² by 25 Å, with a dipole correction. Its k-mesh is 2×2 shifted for structures and 3×3 for energies, which are extrapolated from a Gaussian smearing of 0.2 eV. Each energy had a search for lower electronic states. rev-vdW-DF2's also tested for a magnet, and the other methods have spin only where it found one. In a bond or a structure the slab's atoms are marked (s) and the layer's (l), and z is from the slab's highest atom under the layer alone. Atoms count as bonded within 1.22 times the sum of their covalent radii plus 0.1 Å, and hollows of different stacking aren't told apart. Wavenumbers are with the slab held still, so by the reduced mass the stretch of a bond to one of its atoms is too low, by up to about half where that atom is much the lighter. The layer is held still too, so the stretch of a heavy atom's bond to one of its light atoms can be several times too low. The layer's copies are spectators, and whatever the equation names is added to them. Every structure has that same count, which stay whole on the slab but are arranged anew, and its energy is taken against the layer alone, as its own search arranged it, which needn't be the lowest way. What is added can squeeze the spectators into the rest of a small cell, which can cost more than on a wide face at this coverage. Only a metal atom that is added, bare or in a complex, may bond to spectators, and not if one of its ligands is their like. Any other bond to one counts as another species, and so as another step. Whether such a layer would form, or last at a process's temperature, isn't tested here.", "the_layer_alone_in_rev-vdW-DF2": {"copies_by_their_bonds": {"Si to 2 Ni": 5, "Si to 3 Ni": 2, "Si to 3 Ni and 1 Si": 1, "Si to 4 Ni and 3 Si": 1}, "contacts_of_bonding_length_between_copies": {"Cl–Si": 1, "Si–Si": 6}}, "known_errors": ["Against 9 binding energies of H, O and small molecules on Ru, Rh and Ir, derived from measurements, the mean absolute error was 0.33 eV (29% of the mean size) in rev-vdW-DF2, 0.49 (43%) in r²SCAN+rVV10, 0.33 (29%) in optB88-vdW and 0.29 (25%) in RPBE. In rev-vdW-DF2, all of them were too strong. RPBE's error is mostly that of NH₃ and two alkanes, which it binds too weakly or not at all. In rev-vdW-DF2, 7 differences between them of over 0.2 eV (0.61 on average) were 25% off, and 100% had the right sign. So rev-vdW-DF2 missed our pass mark (0.2 eV and 25%, with differences under 50% off and 85% right in sign). Trends between faces are barely tested. No measured case had a halogen, a precursor or a large ligand, or was on Mo or a compound.", "That check is of clean faces. Among spectators only two values were checked, water's binding among O on Ru and CO's barrier to burning among O on Rh (with 0.44 of a layer, against the measured 0.5), and the mean absolute error was 0.18 eV (20% of the mean size) in rev-vdW-DF2, 0.33 (37%) in r²SCAN+rVV10, 0.18 (21%) in optB88-vdW and 0.27 (30%) in RPBE. These are too few for a pass.", "A lower arrangement may exist. A fragment that is no step's reactant has seldom had such a start.", "Of 161 random states and tops on covered faces, a search twice as long from another seed found one lower by over 0.1 eV for 29 (18%), by 1.12 eV at most, and only a higher one for 25. It found one for 1 of the 2 that had none.", "In 14 random cases with no spin in the narrower cells, VASP's r²SCAN+rVV10 gave the saddles' heights over their two ends within 0.008 eV of this program's on average (1.0% of their mean size), and 0.04 eV at worst."], "search": "The learned potential PET-MAD relaxed 64 starts, and then 32 changes to the lowest. Some were set aside, as it bonded to a spectator (19 starts); a spectator broke up (10 starts); a spectator rose out of contact with the slab (3 starts). Another learned potential relaxed the lowest again. DFT relaxed 4 of the proposed structures.", "reaction": "0.5 H2(g) → H*", "its_energy_eV": {"covered": {"rev-vdW-DF2": -0.01, "r²SCAN+rVV10": -0.09, "optB88-vdW": 0.01, "RPBE": 0.11, "range": "0.20 eV, of values near zero (0.10 eV without RPBE)", "signs": "differ, but only by RPBE's"}, "clean": {"rev-vdW-DF2": -0.27, "r²SCAN+rVV10": -0.34, "optB88-vdW": -0.22, "RPBE": -0.18}}, "rise_from_the_clean_face_eV": {"rev-vdW-DF2": 0.26, "r²SCAN+rVV10": 0.26, "optB88-vdW": 0.23, "RPBE": 0.29, "range": "0.06 eV, 23% of their mean size (0.03 eV without RPBE)", "signs": "agree"}, "in_rev-vdW-DF2": {"bonded": "H to 1 Ni and 1 Si", "bonded_on_the_clean_face": "H to 2 Ni", "bonds_to_the_slab_Å": {"H1–Ni(s)": [1.57], "H1–Si(s)": [1.77]}, "bader_charge_e": -0.34, "work_function_eV": {"the_layer_alone": 5.38, "with_it": 5.35}, "wavenumbers_cm-1": "410 724 1597", "to_the_nearest_spectators_Å": ["H1–Si(l) 2.32", "H1–Cl(l) 3.19", "H1–Si(l) 3.28"], "structure_Å": "H1 0.00 0.00 0.39; Si(s) 0.76 0.79 -1.01; Ni(s) -0.78 -0.86 -0.67; Si(l) -0.84 -1.96 1.29; Cl(l) 2.40 -0.22 2.47; Si(l) 0.48 3.21 0.83"}, "notes_on_the_results": {"doubts": ["In rev-vdW-DF2 1 of 4 starts of H* didn't stay as they were. The lowest of those moved an atom of the surface by 1.8 Å, 0.22 eV above the given state."]}, "run_times": ["a search for a fragment's layers with the learned potential PET-MAD (100 atoms): 3,895 s on 16 vCPUs (AMD EPYC).", "anneals by molecular dynamics, and relaxations with a learned potential, and not DFT (90 atoms): 187 s on one shared H100.", "relaxations with a learned potential, and not DFT, 2 runs (90 to 91 atoms): 1 s each on one shared H100.", "rev-vdW-DF2 relaxation of a slab in our DFT code, 9 runs (90 to 91 atoms): 80 to 193 s each on 16 vCPUs (AMD EPYC, Intel Xeon).", "rev-vdW-DF2 single point on a slab in our DFT code, with a search for lower electronic states, 3 runs (90 to 91 atoms): 52 to 524 s each on 16 vCPUs (AMD EPYC, Intel Xeon).", "a search for a fragment's poses with the learned potential PET-MAD (73 atoms): 54 s on 16 vCPUs (AMD EPYC).", "a search for a fragment's poses among spectators with the learned potential PET-MAD (91 atoms): 324 s on 16 vCPUs (AMD EPYC).", "r²SCAN+rVV10 single point on a slab in our DFT code, with a search for lower electronic states, 2 runs (90 to 91 atoms): 219 to 714 s each on 16 vCPUs (AMD EPYC, Intel Xeon).", "optB88-vdW single point on a slab in our DFT code, with a search for lower electronic states, 2 runs (90 to 91 atoms): 81 to 227 s each on 16 vCPUs (AMD EPYC, Intel Xeon).", "RPBE single point on a slab in our DFT code, with a search for lower electronic states, 2 runs (90 to 91 atoms): 39 to 50 s each on 16 vCPUs (AMD EPYC).", "rev-vdW-DF2 force constants of an adsorbate by finite differences in our DFT code (91 atoms): 122 s on 16 vCPUs (AMD EPYC)."]}